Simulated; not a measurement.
{"formula": "La2PbAt2", "space_group": "P-3m1", "property": "relaxed structure and formation energy", "method": {"name": "r²SCAN+rVV10", "program": "dft", "known_error": "On layered crystals in our tests, it missed measured formation enthalpies by 0.08 eV per atom and volumes by 1.9% on average."}, "notes": ["A learned potential took the relaxation's first steps, and DFT finished it. No distortion of lower symmetry was looked for, except any that an order of spins or orbitals brings, so the crystal may be unstable against one.", "The values with spin–orbit coupling rest on a further run, with no atom moved. All the others leave it out. In our tests on four compounds of Pb, formation energies lay 0.12 eV per atom below measured enthalpies on average without the coupling, and 0.03 below with it. The states at the Fermi level that it has with the coupling are averaged over about 0.1 eV.", "The hull is built from a list of measured and predicted phases of these elements, in the same method. Most of those were relaxed by a learned potential and then loosely by DFT, which in a few left the potential's cell as it was.", "Nearly all the compounds of At from which the hull is built are copies of like elements' compounds, so a missing competing phase is likelier than usual.", "Spin–orbit coupling, left out unless a result names it, is strong in At. In our r²SCAN tests it raised four astatides' formation energies by 0.2 eV per At atom, lowered KAtF₄'s by as much, and narrowed the astatides' gaps by up to 0.9 eV.", "Astatine has no stable isotope, so this crystal is radioactive.", "Without spin–orbit coupling, the gap in r²SCAN+rVV10 of a compound of Pb, Bi or Po can be far wider than the real one, as it is in PbTe and Bi₂Te₃.", "With spin–orbit coupling a gap in r²SCAN+rVV10 is usually too narrow, so it needn't be nearer the real one than the gap without."], "caution": "Some of these results are doubtful; see the notes after them.", "values": {"formation_energy_eV_per_atom": -1.23, "energy_above_hull_meV_per_atom": 0, "band_gap_eV": 0.4, "gap_is_direct": false, "least_direct_gap_eV": 0.57, "density_g_per_cm3": 7.14, "volume_Å3_per_atom": 42.1, "magnetic_order": "none", "formation_energy_with_spin_orbit_eV_per_atom": -1.168, "band_gap_with_spin_orbit_eV": 0.0, "states_at_fermi_level_with_spin_orbit_per_eV_per_atom": 0.03, "dimensions_of_bonding": 2, "is_polar": false, "nearest_neighbours_Å": {"La–Pb": 3.24, "La–At": 3.41}, "neighbours": {"La": "3 Pb at 3.24 Å and 3 At at 3.41 Å", "Pb": "6 La at 3.24 Å [octahedron]", "At": "3 La at 3.41 Å"}, "lowest_mixture_of_other_formulas": [{"formula": "La6Pb3At5", "space_group": "C2/m", "share_of_atoms": 0.8, "formation_energy_eV_per_atom": -1.173, "structure_is_by_analogy": true}, {"formula": "LaAt3", "space_group": "Cmcm", "share_of_atoms": 0.152, "formation_energy_eV_per_atom": -1.492, "structure_is_by_analogy": true}, {"formula": "La2Pb3", "space_group": "P-1", "share_of_atoms": 0.048, "formation_energy_eV_per_atom": -0.729, "structure_is_by_analogy": true}], "energy_above_that_mixture_meV_per_atom": -29}, "structure": {"cell": {"a": 4.664, "c": 11.174}, "sites": [["La", "2d", "1/3", "2/3", 0.1609], ["Pb", "1a", 0, 0, 0], ["At", "2d", "1/3", "2/3", 0.6525]], "relaxed_in": "r²SCAN+rVV10", "before_relaxation": {"source": "a guess, made by putting other elements into another crystal's structure, with its cell estimated from like compounds, by learned potentials and a fit to DFT's volumes", "space_group": "P-3m1", "cell": {"a": 4.551, "c": 12.071}, "sites": [["La", "2d", "1/3", "2/3", 0.1627], ["Pb", "1a", 0, 0, 0], ["At", "2d", "1/3", "2/3", 0.6594]]}}, "notes_on_the_results": {"notes": ["With a gap as narrow as this crystal's, r²SCAN+rVV10 can put the wrong valley lowest, as it does in Ge.", "The strongest bonds, judged by their lengths, form layers, and the shortest contact between those is At–At at 4.34 Å.", "The formation energy is relative to double hcp La, fcc Pb and solid At₂ (a calculated form, as the solid has never been made).", "Another structure of this formula, one built by analogy with a form of La₂GeI₂, in space group R-3m, lies 2 meV per atom below the crystal, which counts as a tie, and has nearly the same volume.", "The relaxed crystal is itself among the listed phases, one built by analogy with a form of La₂GeI₂.", "No moments survive from a start with parallel spins.", "The band gap is indirect, from Γ to M. The least direct gap lies at M.", "With spin–orbit coupling any gap is at most 0.02 eV."]}, "run_times": {"relaxation_and_ground_state": ["The learned potential PET-MAD, first guess at the structure, which DFT may not use (5 atoms): 12 s on 4 vCPUs (Intel Xeon).", "r²SCAN+rVV10 single point, 5 runs (5 atoms): from 5 s (81 k-points, light settings) to 21 s (81 k-points, spin-polarised, light settings) on 4 vCPUs, summing to 62 s.", "r²SCAN+rVV10 relaxation (5 atoms, 144 k-points, 26 steps): 2.8 min on 4 vCPUs (AMD EPYC).", "r²SCAN+rVV10 relaxation (5 atoms, 243 k-points, 6 steps): 30 s on 16 vCPUs (Intel Xeon).", "r²SCAN+rVV10 single point with band energies, 2 runs (5 atoms, 144 k-points): 20 s (bands at 70 k-points) and 21 s (bands at 8 k-points) on 4 vCPUs.", "r²SCAN+rVV10+SOC single point with band energies (5 atoms, 81 k-points, bands at 9 k-points): 27 s on 16 vCPUs (AMD EPYC).", "r²SCAN+rVV10+SOC single point with density of states (5 atoms, 144 k-points, 1,152-point k-mesh for the density of states): 63 s on 16 vCPUs (AMD EPYC).", "Together these used 51 vCPU-minutes."]}}